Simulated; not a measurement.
{"formula": "Cs3KTe2O8", "space_group": "P-3m1", "property": "orbital make-up of the electronic states", "method": {"name": "r²SCAN, with Löwdin's projections of the states", "program": "our DFT code", "known_error": "In our tests on 61 crystals, our DFT code and VASP agreed within 0.05 eV on a centre and 1 point on a share nine times in ten, but another choice of orbitals often changes a share by 10 to 60% of itself, and typically moves a centre by 0.1 eV, or by 0.3 for an early metal's d and 0.7 for a metal's p."}, "notes": ["Our DFT code projects the states on free atoms' orbitals, made orthogonal by Löwdin's method, and our own script averages over energy, so counts and shares are approximate.", "A shell's centre is the mean energy of the middle 80% of its filled states, over all its element's atoms, and its marks are the means around their 10% and 90% points. Its count includes its share of the bonds, so a formally empty shell has one too.", "What a shell has below the lowest energy that is counted, as in the 2s bands of N, O and F, is left out, so its count can be short.", "Energies are from the valence-band top, and states are counted down to −12 eV, or −17 for Cs 5p, K 3p and Te 5s. A shell may have gaps between its marks, so its centre is a mean and needn't be a level. Weight in a distant band can pull a mark far out, and the centre too.", "The shares of the highest filled and the lowest empty state are means over any states that are degenerate with them. Those within 0.3 eV can differ, since a flatter band nearby can outweigh that state.", "The empty d shell of Cs isn't projected on, so the other atoms' shares take in part of that weight.", "These states are calculated without spin–orbit coupling, which would split Cs 5p and Te 5p.", "The remaining notes are on the crystal's structure and ground state.", "The gap in r²SCAN is typically 20 to 30% too narrow, by our tests."], "caution": "Some of these results are doubtful; see the notes after them.", "structure": {"cell": {"a": 6.557, "c": 8.414}, "sites": [["Cs", "1a", 0, 0, 0], ["Cs", "2d", "1/3", "2/3", 0.337], ["K", "1b", 0, 0, 0.5], ["Te", "2d", "1/3", "2/3", 0.7835], ["O", "2d", "1/3", "2/3", 0.9989], ["O", "6i", 0.1838, 0.8162, 0.7034]], "relaxed_in": "r²SCAN", "starting_structure": "a calculated one from the Alexandria database"}, "values": {"filled_shells": {"Cs 5p": {"electrons_per_atom": 5.9, "centre_eV": -5.66, "lower_mark_eV": -5.9, "upper_mark_eV": -5.0}, "K 3p": {"electrons_per_atom": 6.0, "centre_eV": -10.7, "lower_mark_eV": -10.8, "upper_mark_eV": -10.6}, "Te 5s": {"electrons_per_atom": 0.7, "centre_eV": -7.49, "lower_mark_eV": -7.6, "upper_mark_eV": -7.1}, "Te 5p": {"electrons_per_atom": 1.4, "centre_eV": -3.36, "lower_mark_eV": -4.1, "upper_mark_eV": -2.6}, "O 2p": {"electrons_per_atom": 5.0, "centre_eV": -1.08, "lower_mark_eV": -4.1, "upper_mark_eV": -0.1}}, "shares_within_0.3_eV_of_the_valence_band_top_percent": {"O 2p": 98, "the rest": 2}, "shares_within_0.3_eV_of_the_conduction_band_bottom_percent": {"O 2p": 35, "Te 5s": 17, "the rest": 48}, "shares_of_the_highest_filled_state_percent": {"O 2p": 97, "the rest": 3}, "shares_of_the_lowest_empty_state_percent": {"O 2p": 32, "Te 5s": 15, "the rest": 53}}, "ground_state": {"method": "r²SCAN", "program": "our DFT code", "energy_above_hull_meV_per_atom": 0, "magnetic_order": "none"}, "notes_on_the_results": {"notes": ["The highest energy at which Cs 5p holds most of the states is −5.27 eV, and the next band begins 1.55 eV above that. The highest energy at which K 3p holds most of the states is −10.62 eV, and the next band begins 2.95 eV above that.", "The rest of the states lies in shells that aren't named, such as most elements' outer s, or in no orbital, as between the atoms. At the conduction-band bottom it is so large that the named shells are a poor description. Most metals' empty p shells aren't projected on, so their neighbours' counts and shares take in part of that weight."]}, "run_times": {"this_property": ["Our DFT code, r²SCAN single point with density of states (14 atoms, 75 k-points, 700-point k-mesh for the density of states): 10 s on 16 vCPUs (AMD EPYC)."]}}